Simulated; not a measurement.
{"formula": "Pd2Cu4Au5", "space_group": "P-1", "property": "orbital make-up of the electronic states", "method": {"name": "r²SCAN, with Löwdin's projections of the states", "program": "our DFT code", "known_error": "In our tests on 61 crystals, our DFT code and VASP agreed within 0.05 eV on a centre and 1 point on a share nine times in ten, but another choice of orbitals often changes a share by 10 to 60% of itself, and typically moves a centre by 0.1 eV, or by 0.3 for an early metal's d and 0.7 for a metal's p."}, "notes": ["Our DFT code projects the states on free atoms' orbitals, made orthogonal by Löwdin's method, and our own script averages over energy, so counts and shares are approximate.", "A shell's centre is the mean energy of the middle 80% of its filled states, over all its element's atoms, and its marks are the means around their 10% and 90% points. Its count includes its share of the bonds, so a formally empty shell has one too.", "Energies are from the Fermi level, and states are counted down to −12 eV. A shell may have gaps between its marks, so its centre is a mean and needn't be a level. Weight in a distant band can pull a mark far out, and the centre too.", "Densities of states are of both spins, and are converged to about 5%, except beside narrow peaks and in dips. Those at the Fermi level are averaged over about 0.1 eV, so beside a steep edge they take in its tail.", "These states are calculated without spin–orbit coupling, which would split Au 5d."], "caution": "Some of these results are doubtful; see the notes after them.", "structure": {"cell": {"a": 4.726, "b": 4.863, "c": 7.364, "alpha": 88.19, "beta": 83.76, "gamma": 78.25}, "sites": [["Pd", "2i", 0.0803, 0.8222, 0.6424], ["Cu", "2i", 0.1791, 0.6371, 0.2756], ["Cu", "2i", 0.4536, 0.0954, 0.186], ["Au", "1a", 0, 0, 0], ["Au", "2i", 0.287, 0.4381, 0.9086], ["Au", "2i", 0.3612, 0.2735, 0.5441]], "relaxed_in": "r²SCAN", "starting_structure": "a calculated one from the Alexandria database"}, "values": {"filled_shells": {"Pd 4d": {"electrons_per_atom": 9.5, "centre_eV": -2.49, "lower_mark_eV": -5.2, "upper_mark_eV": -1.0}, "Cu 3d": {"electrons_per_atom": 9.8, "centre_eV": -2.37, "lower_mark_eV": -4.0, "upper_mark_eV": -1.4}, "Au 5d": {"electrons_per_atom": 9.7, "centre_eV": -4.59, "lower_mark_eV": -6.3, "upper_mark_eV": -2.0}}, "states_at_the_fermi_level_per_eV_per_atom": 0.28, "mean_states_per_eV_per_atom_in_ranges_from_the_fermi_level": {"−1.5 to 0 eV": 0.87, "−0.3 to 0 eV": 0.28, "0 to 0.3 eV": 0.28, "0 to 1.5 eV": 0.28}, "shares_at_the_fermi_level_percent": {"Pd 4d": 19, "Au 5d": 13, "Cu 3d": 13, "the rest": 55}, "states_at_the_fermi_level_per_eV_per_atom_of_its_element": {"Pd 4d": 0.29, "Cu 3d": 0.1, "Au 5d": 0.081}}, "ground_state": {"method": "r²SCAN", "program": "our DFT code", "energy_above_hull_meV_per_atom": 32, "magnetic_order": "none"}, "notes_on_the_results": {"notes": ["Within 1.5 eV of the Fermi level the density of states, per eV and atom and averaged over about 0.1 eV, is highest (2.02) at the lower end of that range. Within 1.5 eV of the Fermi level it is lowest (0.26) at the upper end of that range.", "The rest of the states lies in shells that aren't named, such as most elements' outer s, or in no orbital, as between the atoms. At the Fermi level it is so large that the named shells are a poor description. Most metals' empty p shells aren't projected on, so their neighbours' counts and shares take in part of that weight."]}, "run_times": {"this_property": ["Our DFT code, r²SCAN single point with density of states (11 atoms, 320 k-points, 1,764-point k-mesh for the density of states): 52 s on 16 vCPUs (AMD EPYC)."]}}